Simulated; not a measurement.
{"formula": "BaAu4In6", "space_group": "P-6m2", "property": "plasma frequency and Fermi velocity", "method": {"name": "r²SCAN", "program": "The DFT code and BoltzTraP2 26.3.1", "known_error": "In our tests on 28 metals, its plasma frequencies missed the measured ones by 13% in the median and were mostly too high, most of all in the magnets Fe and FeSn, at 1.7 and 2.6 times the measured."}, "notes": ["BoltzTraP2 interpolated the bands from 450 irreducible k-points. The sums over the Fermi surface are at 300 K, without spin–orbit coupling. The plasma frequency is Drude's, unscreened. All electrons are taken to have one mean free path λ, which isn't calculated. Correlations that make electrons heavier are left out."], "structure": {"cell": {"a": 8.138, "c": 4.509}, "sites": [["Ba", "1a", 0, 0, 0], ["Au", "1c", "1/3", "2/3", 0], ["Au", "3k", 0.7989, 0.2011, 0.5], ["In", "3j", 0.536, 0.464, 0], ["In", "3k", 0.1996, 0.8004, 0.5]], "relaxed_in": "r²SCAN", "starting_structure": "a calculated one from the Alexandria database"}, "values": {"plasma_frequency_eV": 4.65, "rms_fermi_velocity_1e5_m_per_s": 7.4, "resistivity_times_mean_free_path_1e-16_ohm_m2": 18.6, "lowest_plasma_frequency_eV": 4.07, "highest_plasma_frequency_eV": 5.63, "resistivity_times_mean_free_path_along_best_axis_1e-16_ohm_m2": 13.3, "resistivity_times_mean_free_path_along_worst_axis_1e-16_ohm_m2": 23.3}, "ground_state": {"method": "r²SCAN", "program": "dft", "energy_above_hull_meV_per_atom": 20, "magnetic_order": "none"}, "notes_on_the_results": {"notes": ["The plasma frequency is 4.07 eV in the ab plane and 5.63 along c, with a root mean square of 4.65. On their own k-mesh, these sums have 0.36 states per eV and atom at the Fermi level.", "The resistivity times λ is 23.3 × 10⁻¹⁶ Ω m² in the ab plane and 13.3 along c, with a harmonic mean of 18.6."]}, "run_times": {"this_property": ["r²SCAN single point with band energies (11 atoms, 225 k-points, bands at 42 k-points): 24 s on 4 vCPUs (AMD EPYC).", "r²SCAN single point with band energies, 6 runs (11 atoms, 225 k-points): from 17 s (bands at 80 k-points) to 54 s (bands at 320 k-points) on 16 vCPUs (AMD EPYC), summing to 3.6 min.", "BoltzTraP2, band interpolation and Boltzmann transport, 4 runs (11 atoms, 6 bands): from 8 s (80 irreducible k-points) to 10 s (450 irreducible k-points) on 4 vCPUs (AMD EPYC), summing to 37 s.", "Together these used 62 vCPU-minutes."]}}